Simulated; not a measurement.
{"formula": "La3Ag4Sn4", "space_group": "Immm", "property": "orbital make-up of the electronic states", "method": {"name": "r²SCAN, with Löwdin's projections of the states", "program": "our DFT code", "known_error": "In our tests on 61 crystals, our DFT code and VASP agreed within 0.05 eV on a centre and 1 point on a share nine times in ten, but another choice of orbitals often changes a share by 10 to 60% of itself, and typically moves a centre by 0.1 eV, or by 0.3 for an early metal's d and 0.7 for a metal's p."}, "notes": ["Our DFT code projects the states on free atoms' orbitals, made orthogonal by Löwdin's method, and our own script averages over energy, so counts and shares are approximate.", "A shell's centre is the mean energy of the middle 80% of its filled states, over all its element's atoms, and its marks are the means around their 10% and 90% points. Its count includes its share of the bonds, so a formally empty shell has one too.", "Energies are from the Fermi level, and states are counted down to −12 eV, or −17 for La 5d, Sn 5s and Sn 5p. A shell may have gaps between its marks, so its centre is a mean and needn't be a level. Weight in a distant band can pull a mark far out, and the centre too.", "Densities of states are of both spins, and are converged to about 5%, except beside narrow peaks and in dips. Those at the Fermi level are averaged over about 0.1 eV, so beside a steep edge they take in its tail.", "The rest of the states lies in shells that aren't named, such as most elements' outer s, or in no orbital, as between the atoms. Most metals' empty p shells aren't projected on, so their neighbours' counts and shares take in part of that weight.", "The d shell of La is wide enough to take in part of the neighbours' states, so its weight in the filled states and at the Fermi level can be too high.", "The f shell of La is empty in the free atom, so its count is mixed in from other states, and its weight in the filled states and at the Fermi level depends much on the projection.", "These states are calculated without spin–orbit coupling, which would split Sn 5p."], "structure": {"cell": {"a": 4.753, "b": 7.442, "c": 15.787}, "sites": [["La", "2a", 0, 0, 0], ["La", "4j", 0.5, 0, 0.3683], ["Ag", "8l", 0, 0.3088, 0.3317], ["Sn", "4h", 0, 0.1919, 0.5], ["Sn", "4i", 0, 0, 0.2164]], "relaxed_in": "r²SCAN", "starting_structure": "a calculated one from the Materials Project"}, "values": {"filled_shells": {"La 5d": {"electrons_per_atom": 2.2, "centre_eV": -2.05, "lower_mark_eV": -6.5, "upper_mark_eV": -0.4}, "La 4f": {"electrons_per_atom": 0.1, "centre_eV": -1.51, "lower_mark_eV": -5.1, "upper_mark_eV": -0.3}, "Ag 4d": {"electrons_per_atom": 9.8, "centre_eV": -4.94, "lower_mark_eV": -5.6, "upper_mark_eV": -4.1}, "Sn 5s": {"electrons_per_atom": 1.4, "centre_eV": -7.41, "lower_mark_eV": -8.6, "upper_mark_eV": -3.2}, "Sn 5p": {"electrons_per_atom": 3.1, "centre_eV": -2.12, "lower_mark_eV": -5.2, "upper_mark_eV": -0.6}}, "states_at_the_fermi_level_per_eV_per_atom": 0.25, "mean_states_per_eV_per_atom_in_ranges_from_the_fermi_level": {"−1.5 to 0 eV": 0.65, "−0.3 to 0 eV": 0.33, "0 to 0.3 eV": 0.19, "0 to 1.5 eV": 0.37}, "shares_at_the_fermi_level_percent": {"La 5d": 46, "Sn 5p": 35, "Ag 4d": 7, "La 4f": 5, "Sn 5s": 2, "the rest": 6}, "states_at_the_fermi_level_per_eV_per_atom_of_its_element": {"La 5d": 0.41, "La 4f": 0.047, "Ag 4d": 0.046, "Sn 5s": 0.012, "Sn 5p": 0.23}}, "ground_state": {"method": "r²SCAN", "program": "our DFT code", "energy_above_hull_meV_per_atom": 0, "magnetic_order": "none"}, "notes_on_the_results": {"notes": ["Within 1.5 eV of the Fermi level the density of states, per eV and atom and averaged over about 0.1 eV, is highest (1.07) at −0.90 eV. It stays above half of that from −1.58 to −0.58 eV, which reaches beyond those 1.5 eV. Within 1.5 eV of the Fermi level it is lowest (0.18) at +0.20 eV."]}, "run_times": {"this_property": ["Our DFT code, r²SCAN single point with density of states (11 atoms, 8×8×8 k-mesh, 15×15×15 k-mesh for the density of states): 82 s on 16 vCPUs (AMD EPYC)."]}}